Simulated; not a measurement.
{"title": "On bare bixbyite Y₂O₃(111), TiCl₄ converts the oxide: one Y atom leaves with Cl ligands, and the rest of the reagent stays", "sort": "conversion", "process": "A model of a step in thermal atomic layer etching. Materials and reagents are varied systematically, so this pair needn't be a known or workable etch.", "surface": "bare bixbyite Y₂O₃(111). The reacting atom is one of the top Y atoms, chosen for its low coordination. It starts with 5 O as neighbours.", "notation": "Each energy is that of its equation's right side less the left, so it's negative where energy is released. What isn't in square brackets is a gas.", "series": [{"series": "On oxides, TiCl₄ converts the oxide: a metal atom leaves with Cl ligands, and the rest of the reagent stays", "what_changes": "the surface", "here": "bare bixbyite Y₂O₃(111)"}, {"series": "On the (111) face of a bixbyite oxide, TiCl₄ converts the oxide: a metal atom leaves with Cl ligands, and the rest of the reagent stays", "what_changes": "the compound", "here": "Y₂O₃"}, {"series": "On bare bixbyite Y₂O₃(111), a reagent converts the oxide: one Y atom leaves with Cl ligands, and the rest of the reagent stays", "what_changes": "the reagent", "here": "TiCl₄"}, {"series": "On bare bixbyite Y₂O₃(111), MCl₄ converts the oxide: one Y atom leaves with Cl ligands, and the rest of the reagent stays", "what_changes": "the central atom M", "here": "Ti"}], "method": {"slab": "The slab was cut from the bulk crystal, with 3 trilayers, of which the lowest is held. Its back is bare and relaxed. For this record DFT relaxed all but the 40 held atoms of the slab's 120 (Y₄₈O₇₂), in a periodic cell of 14.97 by 14.97 Å at 120° (1.94 nm²) that is 27.5 Å high.", "dft": "Plane-wave PAW DFT in our DFT code, with a cutoff of 570 eV (around which the plane waves fade out), the Γ point alone, Gaussian smearing of 0.02 eV and a dipole correction. Each gas is one molecule in a box, at the same cutoff. Structures were converged on r²SCAN+rVV10's own forces, to 0.03 eV/Å unless a doubt says otherwise, by our optimiser, in which a learned potential only chooses the next point. Each energy is then a single point with a search for lower electronic states, magnetic ones included. The values in HSE06-D3(BJ), rev-vdW-DF2, RPBE and ωB97M-V are such single points on r²SCAN+rVV10's structures, and not those methods' own minima or saddles. RPBE has no dispersion term, so can put a state that dispersion binds, as it does a large adsorbed molecule, far too high.", "search": "Each changed surface was searched with the potential PET-MAD-S 1.6, learned from r²SCAN without spin, with D3(BJ) added, in 432 relaxations from random starts, short hot dynamics, ligands placed anew and hops of anions. Only forms in which every ligand is whole and bonded to some metal atom or the new centre, and no other metal atom has moved by over 1.6 Å, were counted. Those counts include a deeper search, from new starts and with more moves of anions, for the surface with 1 Ti in place of its Y atom, and 1 Cl adsorbed. Molecules' shapes and spins were searched with the learned potential OrbMol-v2. DFT relaxed the lowest one or few of each, and its own lowest is given. A lower form may exist."}, "known_errors": ["This sort of step hasn't been checked against measurements on surfaces.", "A search with twice the effort and another seed led DFT to a form of one of the changed surfaces over 0.1 eV lower in 11 of 46 repeated cases (by up to 1.33 eV). Those repeats were made without any deeper search. On halides, slabs with 1.5 to 2.1 times the atoms changed 12 cases' energies by 0.076 eV on average (2.1% of their mean size), and by at most 0.22. VASP, on the same structures and where it found the same total moments, changed 26 cases' energies by 0.035 eV on average (1.3% of their mean size), and by at most 0.18. A finer k-mesh changed 24 cases' energies by 0.007 eV on average (0.2% of their mean size), and by at most 0.08.", "With two or more ligands on the atom, one search alone can miss a far lower form. ", "Molecules and crystals passed our check of the changes between like cases, against measured or tabulated enthalpies, which include the vibrations that these energies lack. r²SCAN+rVV10's mean errors, with their shares of the enthalpies' mean size, were 0.17 eV (5%) for 19 sublimations of halides, 0.10 eV (9%) for 13 gaseous dimers and adducts, 0.31 eV (33%) for 9 gas reactions that each exchange two to four F for Cl (half of it from InF₃ alone) and 0.33 eV (35%) for 4 reactions that form gaseous acetylacetonates. In the first two groups its values mostly lie above the enthalpies. On r²SCAN+rVV10's structures the four shares were 4, 8, 50 and 52% in HSE06-D3(BJ); 11, 10, 39 and 46% in rev-vdW-DF2; 43, 42, 41 and 53% in RPBE; 4, 5, 35 and 24% in ωB97M-V.", "Energies are electronic ones, extrapolated to no smearing, with no zero-point, thermal or entropy terms and no spin–orbit coupling. They hold for this slab and coverage, and the slab's size wasn't varied for this case.", "These are differences between minima. No barrier was calculated, nor any decomposition of the ligands, and each gas is the one written molecule, though some would condense or form larger ones.", "A conversion counts from the free reagent and the bare surface, so it includes the binding of all that stays. The merely adsorbed reagent may lie far lower, so a negative value doesn't show that the oxide is etched."], "values": [{"quantity": "energy of the conversion", "definition": "[the starting surface] + TiCl₄ → [the surface with 1 Ti in place of its Y atom, and 1 Cl adsorbed] + YCl₃", "eV": {"r²SCAN+rVV10": -1.62, "HSE06-D3(BJ)": -1.69, "rev-vdW-DF2": -1.34, "RPBE": -1.4, "ωB97M-V": -1.88}, "agreement": "The 4 methods with dispersion agree on the sign, and span 0.54 eV, or 33% of r²SCAN+rVV10's value. RPBE, without dispersion, has the same sign as r²SCAN+rVV10."}], "states": {"about": "All of these are r²SCAN+rVV10's, unless a key names another method. An atom's number is its place in the cell, and a bonded neighbour is any atom within about 1.3 times the sum of the covalent radii. A slab's gap and edges are those of the whole thin slab at its k-points, surface states and underside included, so they aren't the material's own. Where a molecule has no bound empty level, its LUMO is a state of its box. The dipole is the whole cell's, and is positive where its positive end is on top. Numbers differ from state to state. Positions are those of the reacting atom, its ligands and their bonded neighbours, or of the atoms around a vacancy, with the vacuum along +z.", "each": [{"state": "the starting surface", "formula": "Y₄₈O₇₂", "bonded_neighbours_Å": {"Y106": "O115 2.18, O80 2.20, O111 2.24, O109 2.24, O88 2.40"}, "bonds_that_tie_it_to_the_surface_Å": {"Y106": [2.18, 2.2, 2.24, 2.24, 2.4]}, "bader_charges_e": {"Y106": 2.19}, "gap_eV": {"r²SCAN+rVV10": 3.51, "HSE06-D3(BJ)": 4.38}, "band_edges_from_the_vacuum_eV": {"r²SCAN+rVV10": {"highest_filled": -5.7, "lowest_empty": -2.19}, "HSE06-D3(BJ)": {"highest_filled": -6.37, "lowest_empty": -1.99}}, "dipole_e_Å": 0.0, "positions_Å": "O80 9.28 3.36 11.06; O88 9.46 0.75 12.39; Y106 9.36 3.00 13.22; O109 7.29 2.23 13.59; O111 9.39 5.20 13.59; O115 11.37 2.33 13.72"}, {"state": "TiCl₄", "formula": "TiCl₄", "bonded_neighbours_Å": {"Ti1": "Cl3 2.17, Cl4 2.17, Cl5 2.17, Cl2 2.17"}, "bader_charges_e": {"Ti1": 2.03, "Cl5": -0.51}}, {"state": "the surface with 1 Ti in place of its Y atom, and 1 Cl adsorbed", "formula": "TiY₄₇O₇₂Cl", "other_starts_relaxed_by_dft_lie_higher_by_eV": [0.0, 0.07, 0.13], "bonded_neighbours_Å": {"Ti120": "O114 1.85, O80 1.89, O108 1.91, O110 1.92, O88 2.29"}, "bonds_that_tie_it_to_the_surface_Å": {"Ti120": [1.85, 1.89, 1.91, 1.92, 2.29]}, "ligands'_bonds_to_metal_atoms_Å": ["Cl: Cl121–Y97 3.01, Cl121–Y99 2.84, Cl121–Y103 2.88"], "bader_charges_e": {"Ti120": 2.27, "Cl121": -0.81}, "gap_eV": {"r²SCAN+rVV10": 3.51, "HSE06-D3(BJ)": 4.36}, "band_edges_from_the_vacuum_eV": {"r²SCAN+rVV10": {"highest_filled": -5.94, "lowest_empty": -2.43}, "HSE06-D3(BJ)": {"highest_filled": -6.6, "lowest_empty": -2.24}}, "dipole_e_Å": -0.32, "positions_Å": "O80 9.28 3.35 11.08; O88 9.50 0.85 12.26; Y97 9.67 -3.31 12.88; Y99 7.56 0.01 13.06; Y103 11.43 0.16 13.23; O108 7.62 2.41 13.44; O110 9.35 4.90 13.35; O114 11.06 2.56 13.49; Ti120 9.36 3.02 12.94; Cl121 9.44 -1.09 14.89"}, {"state": "YCl₃", "formula": "YCl₃", "bonded_neighbours_Å": {"Y1": "Cl3 2.44, Cl4 2.44, Cl2 2.44"}, "bader_charges_e": {"Y1": 2.15, "Cl2": -0.72, "Cl3": -0.72, "Cl4": -0.72}, "homo_lumo_gap_eV": {"r²SCAN+rVV10": 4.84, "HSE06-D3(BJ)": 5.5}, "positions_Å": "Y1 7.62 8.11 7.67; Cl2 9.96 8.35 7.01; Cl3 6.05 7.00 6.18; Cl4 6.86 9.00 9.81"}]}, "run_times": ["r²SCAN+rVV10 relaxation in our DFT code, with the learned potential PET-MAD choosing the steps, 5 runs (120 to 121 atoms): 62 to 148 s each on 16 vCPUs (AMD EPYC, Intel Xeon).", "r²SCAN+rVV10 single point in our DFT code, with a search for lower electronic states, 5 runs (120 to 121 atoms): 123 to 221 s each on 16 vCPUs (AMD EPYC).", "search for low forms with the learned potential PET-MAD and D3(BJ), 4 runs (121 to 122 atoms): 1,618 to 3,117 s each on 16 vCPUs (AMD EPYC).", "search for low forms with the learned potential PET-MAD and D3(BJ) (120 atoms): 2,345 s on 32 vCPUs (AMD EPYC).", "rev-vdW-DF2 single point in our DFT code, with a search for lower electronic states, 2 runs (120 to 121 atoms): 74 to 75 s each on 16 vCPUs (AMD EPYC).", "RPBE single point in our DFT code, with a search for lower electronic states, 2 runs (120 to 121 atoms): 60 to 66 s each on 16 vCPUs (AMD EPYC).", "HSE06-D3(BJ) single point in our DFT code, with a search for lower electronic states, 2 runs (120 to 121 atoms): 18 to 21 s each on one H200.", "ωB97M-V single point in our DFT code, with a search for lower electronic states, 2 runs (120 to 121 atoms): 44 to 53 s each on one H200.", "search for a molecule's low forms with the learned potential OrbMol-v2, 2 runs (4 to 5 atoms): 16 to 20 s each on 8 vCPUs (AMD EPYC).", "r²SCAN+rVV10 relaxation of a molecule in our DFT code, with the learned potential OrbMol-v2 choosing the steps, 2 runs (4 to 5 atoms): 15 to 17 s each on 16 vCPUs (AMD EPYC).", "r²SCAN+rVV10 single point of a molecule in our DFT code, with a search for lower electronic states, 2 runs (4 to 5 atoms): 44 to 63 s each on 8 vCPUs (AMD EPYC, Intel Xeon).", "rev-vdW-DF2 single point of a molecule in our DFT code, with a search for lower electronic states, 2 runs (4 to 5 atoms): 27 to 49 s each on 8 vCPUs (AMD EPYC).", "RPBE single point of a molecule in our DFT code, with a search for lower electronic states, 2 runs (4 to 5 atoms): 11 to 13 s each on 8 vCPUs (AMD EPYC, Intel Xeon).", "HSE06-D3(BJ) single point of a molecule in our DFT code, with a search for lower electronic states (5 atoms): 10 s on one H100.", "ωB97M-V single point of a molecule in our DFT code, with a search for lower electronic states (5 atoms): 16 s on one H200.", "HSE06-D3(BJ) single point of a molecule in our DFT code, with a search for lower electronic states (4 atoms): 29 s on 8 vCPUs (Intel Xeon).", "ωB97M-V single point of a molecule in our DFT code, with a search for lower electronic states (4 atoms): 134 s on 8 vCPUs (AMD EPYC)."]}